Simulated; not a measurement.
{"formula": "CaIr4Si3", "space_group": "P4/mmm", "property": "orbital make-up of the electronic states", "method": {"name": "r²SCAN, with Löwdin's projections of the states", "program": "our DFT code", "known_error": "In our tests on 61 crystals, our DFT code and VASP agreed within 0.05 eV on a centre and 1 point on a share nine times in ten, but another choice of orbitals often changes a share by 10 to 60% of itself, and typically moves a centre by 0.1 eV, or by 0.3 for an early metal's d and 0.7 for a metal's p."}, "notes": ["Our DFT code projects the states on free atoms' orbitals, made orthogonal by Löwdin's method, and our own script averages over energy, so counts and shares are approximate.", "A shell's centre is the mean energy of the middle 80% of its filled states, over all its element's atoms, and its marks are the means around their 10% and 90% points. Its count includes its share of the bonds, so a formally empty shell has one too.", "Energies are from the Fermi level, and states are counted down to −12 eV, or −17 for Si 3p. A shell may have gaps between its marks, so its centre is a mean and needn't be a level. Weight in a distant band can pull a mark far out, and the centre too.", "Densities of states are of both spins, and are converged to about 5%, except beside narrow peaks and in dips. Those at the Fermi level are averaged over about 0.1 eV, so beside a steep edge they take in its tail.", "The rest of the states lies in shells that aren't named, such as most elements' outer s, or in no orbital, as between the atoms. Most metals' empty p shells aren't projected on, so their neighbours' counts and shares take in part of that weight.", "The empty d shell of Ca is projected on for the shares, and not for the counts.", "The d shell of Ca is wide enough to take in part of the neighbours' states, so its weight at the Fermi level can be too high.", "These states are calculated without spin–orbit coupling, which would split Ir 5d."], "structure": {"cell": {"a": 4.038, "c": 7.793}, "sites": [["Ca", "1a", 0, 0, 0], ["Ir", "4i", 0, 0.5, 0.316], ["Si", "1b", 0, 0, 0.5], ["Si", "2h", 0.5, 0.5, 0.1621]], "relaxed_in": "r²SCAN", "starting_structure": "a calculated one from the Alexandria database"}, "values": {"filled_shells": {"Ir 5d": {"electrons_per_atom": 8.2, "centre_eV": -3.07, "lower_mark_eV": -5.9, "upper_mark_eV": -0.9}, "Si 3p": {"electrons_per_atom": 2.9, "centre_eV": -4.38, "lower_mark_eV": -6.9, "upper_mark_eV": -1.4}}, "states_at_the_fermi_level_per_eV_per_atom": 0.33, "mean_states_per_eV_per_atom_in_ranges_from_the_fermi_level": {"−1.5 to 0 eV": 0.71, "−0.3 to 0 eV": 0.34, "0 to 0.3 eV": 0.34, "0 to 1.5 eV": 0.24}, "shares_at_the_fermi_level_percent": {"Ir 5d": 48, "Si 3p": 23, "Ca 3d": 8, "the rest": 21}, "states_at_the_fermi_level_per_eV_per_atom_of_its_element": {"Ca 3d": 0.22, "Ir 5d": 0.32, "Si 3p": 0.2}}, "ground_state": {"method": "r²SCAN", "program": "our DFT code", "energy_above_hull_meV_per_atom": 37, "magnetic_order": "none"}, "notes_on_the_results": {"notes": ["Within 1.5 eV of the Fermi level the density of states, per eV and atom and averaged over about 0.1 eV, is highest (0.96) at −1.00 eV. Within 1.5 eV of the Fermi level it is lowest (0.17) at +1.00 eV."]}, "run_times": {"this_property": ["Our DFT code, r²SCAN single point with density of states, 2 runs (8 atoms, 405 k-points, 2,304-point k-mesh for the density of states): 10 to 11 s each on 16 vCPUs (AMD EPYC).", "Of these, the runs added for the analysis of the shells (methods run: r²SCAN) used 2.7 vCPU-minutes.", "Of these, the runs added for the analysis of the Fermi level (methods run: r²SCAN) used 2.9 vCPU-minutes.", "A calculation may also rest on runs that weren't added for it."]}}